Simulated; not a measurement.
{"formula": "EuGa2Se4", "space_group": "Fddd", "property": "relaxed structure and ground state", "method": {"name": "rev-vdW-DF2", "program": "VASP 6.6.1", "in_general": "The crystal is relaxed with density functional theory in VASP, a plane-wave PAW code, using rev-vdW-DF2, a nonlocal van der Waals functional, with spin. DFT starts from a learned potential's guess (PET-MAD or PET-OMat) where that lies near the starting structure, and from the starting structure too where the guess goes far. A few collinear magnetic orders are tried wherever a moment survives, and the relaxation keeps the starting symmetry unless such an order lowers it. All this is at 0 K, for perfectly ordered crystals, without zero-point energy, spin–orbit coupling or a Hubbard U. VASP gives the energies, forces and stresses, and our own optimiser moves the atoms and the cell, with the stress corrected for the finite cutoff.", "caveats": ["The ground state's runs didn't search the filling of the open d or f shell, so a state of lower energy, perhaps with a gap, may have been missed."]}, "caution": "Some of these results are doubtful; see the notes after them.", "values": {"volume_Å3_per_atom": 26.0, "density_g_per_cm3": 5.54, "formation_energy_eV_per_atom": -1.026, "band_gap_eV": 0.0, "magnetic_order": "antiferromagnetic", "net_spin_moment_μB_per_formula_unit": 0.0, "largest_atomic_spin_moment_μB": 6.81}, "structure": {"origin_choice": 2, "cell": {"a": 12.852, "b": 21.206, "c": 21.374}, "sites": [["Eu", "8a", 0.125, 0.125, 0.125], ["Eu", "8b", 0.125, 0.125, 0.625], ["Eu", "16g", 0.125, 0.125, 0.373], ["Ga", "32h", 0.0849, 0.3043, 0.2497], ["Ga", "32h", 0.1235, 0.2608, 0.7505], ["Se", "32h", 0.0012, 0.2501, 0.3382], ["Se", "32h", 0.0012, 0.2503, 0.6624], ["Se", "32h", -0.004, 0.3425, 0.4988], ["Se", "32h", 0.0164, 0.0848, 0.7512]], "relaxed_in": "rev-vdW-DF2", "starting_structure": "a measured one from the Crystallography Open Database", "before_relaxation": {"space_group": "Fddd", "origin_choice": 2, "cell": {"a": 12.736, "b": 21.336, "c": 21.579}, "sites": [["Eu", "8a", 0.125, 0.125, 0.125], ["Eu", "8b", 0.125, 0.125, 0.625], ["Eu", "16g", 0.125, 0.125, 0.3731], ["Ga", "32h", 0.0842, 0.3044, 0.2498], ["Ga", "32h", 0.1233, 0.2614, 0.7506], ["Se", "32h", 0.0012, 0.2502, 0.3352], ["Se", "32h", 0.0014, 0.2502, 0.665], ["Se", "32h", 0.0008, 0.3432, 0.4986], ["Se", "32h", 0.0148, 0.0813, 0.751]]}}, "measured": ["Measured at an unlisted temperature: a = 12.736 Å, b = 21.336 Å and c = 21.579 Å (Revue de Chimie Minerale 18, 277, 1981; COD 1537039). The relaxed volume is 0.7% smaller. In the measured cell, the relaxed fractional coordinates put every atom within 0.08 Å of its measured place."], "notes_on_the_results": {"notes": ["Relaxed EuGa₂Se₄: space group Fddd, 56 atoms in the primitive cell, 26.00 Å³ per atom, 5.54 g/cm³", "Neighbours: Eu1, Eu2 and Eu3 have 8 Se at 3.15 to 3.22 Å. Ga1 and Ga2 have 4 Se at 2.41 to 2.47 Å [GaSe₄, with angles of 99 to 124°]. Se1 and Se2 have 2 Ga at 2.46 to 2.47 Å (80 to 81° apart) and 2 Eu at 3.18 to 3.22 Å. Se3 and Se4 have 2 Ga at 2.41 to 2.47 Å (108 to 109° apart) and 2 Eu at 3.15 to 3.16 Å. The shortest Ga–Ga distance is 3.17 Å and Eu–Ga 3.94 Å.", "Formation energy: −1.026 eV per atom, from bcc Eu (space group Im-3m, antiferromagnetic in rev-vdW-DF2), α-Ga (space group Cmce) and trigonal Se (space group P3_121).", "Magnetism: undecided, since the lowest states are too close to rank with confidence. One has a net moment of 3.5 μB per formula unit, and the results here are for another, which is antiferromagnetic, with no net moment. Spins are opposed in all of the Eu1–Eu3 pairs at 5.30 Å and in all of the Eu2–Eu3 pairs at 5.39 Å. The spins form alternating (001) layers, 5.3 Å apart. The pairs that Se bridges at over 140° are Eu–Se–Eu at 6.20 Å (150 to 152°), all parallel. The moments within atomic spheres, whose radii are about 0.4 of each atom's shortest bond and so grow with it, are Eu1 ±6.80, Eu2 ±6.81, Eu3 ±6.80 μB. A doubled cell would be over our limit of 80 atoms, so spins that are one cell apart were parallel in every start.", "This is the lowest state found from seven collinear starts. On the structure relaxed from parallel spins, rougher runs with fewer k-points give the states these energies in meV per Eu, by the share of pairs that are opposed: all of Eu1–Eu3 at 5.30 Å, all of Eu2–Eu3 at 5.39 Å, all of Eu1–Eu3 at 6.20 Å and all of Eu2–Eu3 at 6.20 Å, −1.0; this order (all of Eu1–Eu3 at 5.30 Å, all of Eu2–Eu3 at 5.39 Å, none of Eu1–Eu3 at 6.20 Å and none of Eu2–Eu3 at 6.20 Å), −0.9; all of Eu1–Eu3 at 5.30 Å, none of Eu2–Eu3 at 5.39 Å, all of Eu1–Eu3 at 6.20 Å and none of Eu2–Eu3 at 6.20 Å, −0.7; parallel, 0. With each relaxed and with the full k-points, this state lies 1.0 meV per Eu below parallel spins. The order that is lowest in the list has no final run to set against this one, so the pattern of the opposed spins is in doubt. The list leaves out further states, from −0.6 up.", "Band gap (rev-vdW-DF2): none, or under 0.05 eV, as the valence and conduction bands touch or nearly do. The density of states at the Fermi level, averaged over about 0.1 eV, is 0.19 per eV per atom. But rev-vdW-DF2 puts europium's filled 4f states too high, which often closes a gap. The electrons here nearly fill whole bands, so the real crystal may well be a semiconductor."], "on_the_method": {"caveats": ["The density of states at the Fermi level, averaged over about 0.1 eV, is 0.19 per eV per atom. But rev-vdW-DF2 puts europium's filled 4f states too high, which often closes a gap.", "The order that is lowest in the list has no final run to set against this one, so the pattern of the opposed spins is in doubt."]}}, "run_times": {"this_calculation": ["The learned potential PET-OMat, first guess at the structure, which DFT may not use (56 atoms): 11 s on 4 vCPUs (AMD EPYC).", "VASP, rev-vdW-DF2 single point, 11 runs (56 atoms, spin-polarised): from 18 min (4 k-points, light settings) to 2.3 h (32 k-points) on 32 vCPUs, summing to 14 h.", "The learned potential PET-OMat, finite-difference Hessian to precondition DFT's relaxation, 3 runs (56 atoms): 12 to 14 s each on 4 vCPUs (AMD EPYC), summing to 38 s.", "VASP, rev-vdW-DF2 relaxation, 3 runs (56 atoms, 16 k-points, spin-polarised): from 2.9 h (4 steps) to 6.5 h (3 steps) on 32 vCPUs, summing to 15 h.", "VASP, rev-vdW-DF2 single point with band energies (56 atoms, 32 k-points, bands at 38 k-points, spin-polarised): 5.4 h on 32 vCPUs (Intel Xeon).", "Together these used 1113 vCPU-hours."]}}